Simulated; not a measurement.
{"formula": "CaZrO3", "space_group": "Pnma", "property": "the elastic constants, and the bulk, shear and Young's moduli", "method": {"name": "small strains, starting from the crystal as relaxed in vdW-DF2", "program": "VASP 6.6.1", "run_in": "vdW-DF2", "as_run": ["VASP strained the relaxed crystal, in vdW-DF2."], "in_general": "The cell is strained slightly along each independent direction, its atoms are relaxed, and the elastic constants are read from the stresses, in the ground state's own method and magnetic order. The moduli are Hill's means for a dense polycrystal at 0 K. They say how a perfect crystal gives at first, and nothing of when it yields or breaks. Our DFT code, VASP or ABINIT gives the forces and stresses, and our own scripts fit the constants to them. Outside our DFT code they also relax the atoms, and they correct VASP's stress for its cutoff."}, "notes": ["VASP strained the relaxed crystal, in vdW-DF2."], "structure": {"cell": {"a": 5.876, "b": 8.171, "c": 5.68}, "sites": [["Ca", "4c", 0.0503, 0.25, 0.4872], ["Zr", "4a", 0, 0, 0], ["O", "4c", 0.4575, 0.25, 0.6089], ["O", "8d", 0.1996, 0.5576, 0.6967]], "relaxed_in": "vdW-DF2", "starting_structure": "a measured one from the Crystallography Open Database"}, "values": {"bulk_modulus_in_GPa": 145, "shear_modulus_in_GPa": 85, "Young's_modulus_in_GPa": 212}, "notes_on_the_results": {"notes": ["Elastic constants in GPa (atoms relaxed under strains of about 1%, x along a and y in the plane of a and b): C₁₁ = 277, C₁₂ = 80.8, C₁₃ = 101, C₂₂ = 261, C₂₃ = 79.2, C₃₃ = 245, C₄₄ = 77.6, C₅₅ = 87.2, C₆₆ = 85.7.", "A polycrystal, by Hill's mean: bulk modulus 145 GPa, shear modulus 84.6 GPa, Young's modulus 212 GPa, Poisson's ratio 0.26."]}, "run_times": {"this_calculation": ["The learned potential PET-OMat, finite-difference Hessian to precondition DFT's relaxation, 7 runs (20 atoms): 8 to 9 s each on 4 vCPUs (Intel Xeon), summing to 59 s.", "VASP, vdW-DF2 relaxation in a fixed cell for the elastic constants, 7 runs (20 atoms, 72 k-points): from 2.0 min (2 steps) to 5.8 min (3 steps) on 32 vCPUs (AMD EPYC), summing to 29 min.", "Together these used 16 vCPU-hours."]}}